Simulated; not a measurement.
{"formula": "Lu2O3", "space_group": "Ia-3", "property": "effective masses", "method": {"name": "r²SCAN without spin–orbit coupling or phonons, as the bare bands' conductivity masses, averaged over each edge's carriers at 300 K", "program": "The DFT code and BoltzTraP2 26.3.1"}, "notes": ["The distance to the next band is the least at one k-point, among the states within 0.1 eV of the edge.", "r²SCAN puts lutetium's filled 4f level too high, so it may form the valence top here or mix into it, where a real crystal's doesn't.", "The remaining notes are on the crystal's structure and ground state.", "The gap in r²SCAN is typically 20 to 30% too narrow, by our tests."], "caution": "Some of these results are doubtful; see the notes after them.", "structure": {"cell": {"a": 10.358}, "sites": [["Lu", "8a", 0, 0, 0], ["Lu", "24d", 0.2831, 0, 0.25], ["O", "48e", 0.0975, 0.1417, 0.6298]], "relaxed_in": "r²SCAN", "starting_structure": "a calculated one from the Materials Project"}, "values": {"electron_mass_mₑ": 0.45, "electron_density_of_states_mass_mₑ": 0.44, "effective_density_of_conduction_states_at_300_K_per_cm3": 7.4e+18, "conduction_bottom_at": "Γ", "distance_to_the_next_conduction_band_eV": 0.92, "hole_mass_mₑ": 3.7, "hole_density_of_states_mass_mₑ": 6.6, "effective_density_of_valence_states_at_300_K_per_cm3": 4.3e+20, "valence_top_at": "Γ", "distance_to_the_next_valence_band_eV": 0.0}, "ground_state": {"method": "r²SCAN", "program": "dft", "energy_above_hull_meV_per_atom": 0, "magnetic_order": "none"}, "notes_on_the_results": {"notes": ["Three bands meet at the valence top.", "The remaining notes are on the crystal's structure and ground state.", "Learned potentials relaxed some other structures of this formula and put them higher, and DFT didn't calculate them, so one may still be lower."], "on_the_method": {"known_error": "We have no test on bands as narrow as its holes', whose masses depend strongly on the functional, and whose real carriers often hop as small polarons, while in our tests the electrons' masses of 12 semiconductors were 8% off HSE06's."}}, "run_times": {"this_property": ["r²SCAN single point with band energies, 7 runs (40 atoms, 3×3×3 k-mesh): from 13 s (bands at 11 k-points) to 3.1 min (bands at 160 k-points) on 16 vCPUs, summing to 12 min.", "BoltzTraP2, band interpolation and Boltzmann transport (40 atoms, 16 bands, 128 irreducible k-points): 5 s on 4 vCPUs (Intel Xeon).", "Together these used 3.1 vCPU-hours."]}}